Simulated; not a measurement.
{"formula": "CaReO4Cl·2H2O", "space_group": "Cmcm", "property": "Bader charges", "method": {"name": "r²SCAN, with Bader's analysis of the density", "program": "our DFT code", "known_error": "In our tests on over 100 crystals, our DFT code's and VASP's mean charges of an element differed by 0.01 e in the median, and by about 0.3 e at most, in perchlorates, where our DFT code's match a calculation with all the electrons."}, "notes": ["Sites are numbered by element in the order of the structure's list, and are given only where an element's atoms differ by 0.05 e or more.", "A Bader charge is not an oxidation state: in a salt it's usually smaller, and in an alloy it also counts how the atoms share the space.", "Our own script averages the atoms' charges, and gives any maximum of the density on a bond between two like atoms of a non-metal or metalloid to those atoms.", "The values leave out spin–orbit coupling.", "The remaining notes are on the crystal's structure and ground state.", "The gap in r²SCAN is typically 20 to 30% too narrow, by our tests."], "values": {"mean_charges_e": {"Ca": 1.7, "Re": 2.99, "O": -1.06, "H": 0.61, "Cl": -0.75}, "charges_of_unlike_sites_e": {"O1": -1.26, "O2": -0.97, "O3": -0.96}, "mean_basin_volumes_Å3": {"Ca": 12.0, "Re": 11.6, "O": 16.9, "H": 2.0, "Cl": 33.2}}, "structure": {"cell": {"a": 7.033, "b": 14.19, "c": 6.653}, "sites": [["Ca", "4c", 0, 0.091, 0.25], ["Re", "4c", 0, 0.742, 0.25], ["O", "8e", 0.2024, 0, 0], ["O", "8f", 0, 0.1853, 0.5424], ["O", "8g", 0.1989, 0.6711, 0.25], ["H", "16h", 0.2101, 0.4556, 0.0658], ["Cl", "4c", 0, 0.3848, 0.25]], "relaxed_in": "r²SCAN", "starting_structure": "a measured one from the Crystallography Open Database"}, "ground_state": {"method": "r²SCAN", "program": "our DFT code", "energy_above_hull_meV_per_atom": 0, "magnetic_order": "none"}, "run_times": {"this_property": ["Our DFT code, r²SCAN single point with Bader charges (26 atoms, 128 k-points): 12 s on 16 vCPUs (AMD EPYC)."]}}